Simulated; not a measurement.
{"formula": "La4Cu4O4SeS3", "space_group": "P4mm", "property": "effective masses", "method": {"name": "r²SCAN without spin–orbit coupling or phonons, as the bare bands' conductivity masses, averaged over each edge's carriers at 300 K", "program": "The DFT code and BoltzTraP2 26.3.1", "known_error": "In our tests against HSE06 with spin–orbit coupling, r²SCAN's mean masses were 8% off for the electrons of 12 semiconductors and 13% off for the holes of nine, which were mostly too light."}, "notes": ["A carrier's mass is the harmonic mean over directions.", "The distance to the next band is the least at one k-point, among the states within 0.1 eV of the edge.", "The calculated cell is nearly 2 copies of a smaller one. That folds the bands, so the next band can be the same one, brought from another wavevector.", "The remaining notes are on the crystal's structure and ground state.", "r²SCAN binds monovalent Cu in oxides too weakly against divalent Cu and the metal, by about 0.1 eV for each Cu atom in our test against measurement. So it makes Cu₂O unstable against CuO and Cu, though the real one is stable.", "r²SCAN puts Cu's and Ag's filled d levels too high, so such a compound's gap is typically 0.6 to 1.1 eV too narrow, and can close."], "structure": {"cell": {"a": 5.662, "c": 8.597}, "sites": [["La", "1a", 0, 0, -0.0023], ["La", "1b", 0.5, 0.5, 0], ["La", "2c", 0.5, 0, 0.2916], ["Cu", "4d", 0.263, 0.263, 0.6541], ["O", "4d", 0.2499, 0.2499, 0.1451], ["Se", "1a", 0, 0, 0.4892], ["S", "1b", 0.5, 0.5, 0.4838], ["S", "2c", 0.5, 0, 0.8068]], "relaxed_in": "r²SCAN", "starting_structure": "a calculated one from the Materials Project"}, "values": {"electron_mass_mₑ": 0.63, "electron_masses_by_direction_mₑ": {"in the ab plane": 0.45, "along c": 3.2}, "electron_density_of_states_mass_mₑ": 0.83, "effective_density_of_conduction_states_at_300_K_per_cm3": 1.9e+19, "distance_to_the_next_conduction_band_eV": 0.3, "hole_mass_mₑ": 1.1, "hole_masses_by_direction_mₑ": {"in the ab plane": 0.8, "along c": 4.3}, "hole_density_of_states_mass_mₑ": 2.4, "effective_density_of_valence_states_at_300_K_per_cm3": 9.1e+19, "distance_to_the_next_valence_band_eV": 0.0}, "ground_state": {"method": "r²SCAN", "program": "dft", "energy_above_hull_meV_per_atom": 1, "magnetic_order": "none"}, "notes_on_the_results": {"notes": ["Two bands meet at the valence top."]}, "run_times": {"this_property": ["r²SCAN single point with band energies, 2 runs (16 atoms, 36 k-points): 14 s (bands at 1 k-point) and 25 s (bands at 30 k-points) on 4 vCPUs (AMD EPYC).", "r²SCAN single point with band energies, 5 runs (16 atoms, 36 k-points): from 22 s (bands at 77 k-points) to 48 s (bands at 320 k-points) on 16 vCPUs (AMD EPYC), summing to 2.7 min.", "BoltzTraP2, band interpolation and Boltzmann transport (16 atoms, 5 bands, 387 irreducible k-points): 8 s on 4 vCPUs (Intel Xeon).", "Together these used 46 vCPU-minutes."]}}